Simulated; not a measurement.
{"formula": "K2Na2IrO4", "space_group": "P2_1/c", "property": "band gap and magnetic moments under pressure", "method": {"name": "r²SCAN, from cells of slightly less and more volume with the shape and atoms relaxed, at 0 K", "program": "dft", "known_error": "In our tests of r²SCAN on nine mostly stiff crystals without moments, the gap's dE/d ln V was on average 1.0 eV from the measured one and its dE/dP 7 meV per GPa, though a soft crystal's error per GPa can be many times that, and those tests say nothing of a magnet's slopes."}, "notes": ["The slopes leave out spin–orbit coupling, which can change them.", "The remaining notes are on the crystal's structure and ground state.", "With spin–orbit coupling a gap in r²SCAN is usually too narrow, so it needn't be nearer the real one than the gap without.", "The magnetic orders were compared without spin–orbit coupling, which is strong on Ir, and can change which is lowest.", "r²SCAN can choose the wrong magnetic order, or give one to a crystal that really has none."], "caution": "Some of these results are doubtful; see the notes after them.", "structure": {"cell": {"a": 5.986, "b": 11.111, "c": 9.306, "beta": 112.91}, "sites": [["K", "4e", 0.1548, 0.133, 0.2789], ["K", "4e", 0.1657, 0.6377, 0.0027], ["Na", "4e", 0.0668, 0.1081, 0.9069], ["Na", "4e", 0.4313, 0.6128, 0.405], ["Ir", "4e", 0.4862, 0.13, 0.7297], ["O", "4e", 0.2168, 0.0346, 0.7243], ["O", "4e", 0.2415, 0.7248, 0.7603], ["O", "4e", 0.2789, 0.2314, 0.5671], ["O", "4e", 0.2983, 0.5348, 0.5994]], "relaxed_in": "r²SCAN", "starting_structure": "a calculated one from the Materials Project"}, "values": {"gap_slope_with_pressure_meV_per_GPa": -13.2, "gap_slope_with_log_volume_eV": 0.67, "least_direct_gap_slope_with_log_volume_eV": 0.68, "log_moment_slope_with_log_volume": 0.07, "hydrostatic_bulk_modulus_GPa": 51.0}, "ground_state": {"method": "r²SCAN", "program": "dft", "energy_above_hull_meV_per_atom": 0, "band_gap_eV": 1.21, "band_gap_with_spin_orbit_eV": 1.07, "magnetic_order": "antiferromagnetic"}, "notes_on_the_results": {"notes": ["With 2% less and more volume (steps of 0.02 in ln V), and the shape and atoms relaxed, in the same magnetic order, the pressure changes by +1.07 and −0.97 GPa, which is a bulk modulus of 51.0 GPa. Each 1% of volume changes a by 0.41%, b by 0.31% and c by 0.34%, and the angles too.", "The r²SCAN gap changes by −14 meV when squeezed and by +13 meV when stretched, so dE/d ln V is 0.67 eV and dE/dP is −13.2 meV per GPa.", "The gap stays direct, so the least direct gap has nearly the same slope.", "The integral of the spin density's size, which is 0.35 μB per atom, changes by −0.14% when squeezed and by +0.14% when stretched, so d ln m/d ln V is 0.07.", "A slope of under 1 eV in the volume is within the method's error, so even its sign is unsure.", "The remaining notes are on the crystal's structure and ground state.", "The ground state's band edges weren't searched for again with spin–orbit coupling, so its gap with that may be too wide.", "Without a U, the gap in r²SCAN of a compound with moments on an open d shell can be several times too narrow."]}, "run_times": {"this_property": ["r²SCAN relaxation in a fixed cell, 9 runs (72 atoms, 40 k-points, spin-polarised): from 69 s (3 steps) to 4.0 min (2 steps) on 16 vCPUs, summing to 17 min.", "r²SCAN single point with band energies, 3 runs (72 atoms, 40 k-points, spin-polarised): from 78 s (bands at 28 k-points) to 2.2 min (bands at 29 k-points) on 16 vCPUs (AMD EPYC), summing to 4.9 min.", "Together these used 5.8 vCPU-hours."]}}